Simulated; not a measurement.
{"formula": "CaZrN2", "space_group": "R-3m", "property": "large polarons", "method": {"name": "r²SCAN, by Fröhlich's model and Feynman's solution of it, from the band masses, the Born charges and the vibrations at Γ", "program": "dft", "known_error": "In our tests on six simple semiconductors and halides, the electrons' coupling lay within 20% of the value that follows from measurements in five (listed by Devreese, arXiv:cond-mat/0004497) and was half of it in CuCl (whose measured phonon we took from memory), and holes, edges of d or f bands and compounds of Pb, Bi or Po weren't tested."}, "notes": ["Masses are in electron masses, at the polar phonons' energy from each band edge, and α is the Fröhlich coupling. The model leaves out short-range forces, which can trap a carrier whatever its α.", "Here k is in the reciprocal vectors of the cell that is given."], "caution": "Some of these results are doubtful; see the notes after them.", "values": {"electron_frohlich_coupling": 0.856, "electron_polaron_binding_meV": 61, "electron_polaron_mass_m_e": 0.37, "hole_frohlich_coupling": 1.03, "hole_polaron_binding_meV": 74, "hole_polaron_mass_m_e": 0.63, "mean_longitudinal_polar_phonon_meV": 71}, "structure": {"cell": {"a": 3.31, "c": 16.788}, "sites": [["Ca", "3a", 0, 0, 0], ["Zr", "3b", 0, 0, 0.5], ["N", "6c", 0, 0, 0.2383]], "relaxed_in": "r²SCAN", "starting_structure": "a calculated one from the Materials Project"}, "ground_state": {"method": "r²SCAN", "program": "dft", "energy_above_hull_meV_per_atom": 0, "magnetic_order": "none"}, "notes_on_the_results": {"notes": ["ε∞ is 8.59 and ε₀ is 77.7, and 1/ε∞ − 1/ε₀, as a mean over directions, is 0.103. The longitudinal polar modes that screen most lie at about 76 meV.", "Electrons, at the zone-boundary point k = (0, 0.5, 1): the conductivity mass is 0.31, and α uses ⟨√m⟩² = 0.36. Summed over the polar modes, α is 0.86, and with a mean phonon of 71 meV the length √(ħ/2mω) is 12.3 Å. The polaron is bound by 61.2 meV, and its mass is 0.37. With the band's anisotropy, the coupling is taken to add to the polaron's mass as α = 1.00 would in a round band. By direction and band, the masses run from about 0.21 to 1.4 or more, so one mass stands for them only roughly.", "Holes, at Γ: the conductivity mass is 0.52, and α uses ⟨√m⟩² = 0.51, over 2 bands. Summed over the polar modes, α is 1.03, and with a mean phonon of 71 meV the length √(ħ/2mω) is 10.3 Å. The polaron is bound by 73.8 meV, and its mass is 0.63. By direction and band, the masses run from about 0.24 to 1.1 or more, so one mass stands for them only roughly.", "With so narrow a calculated gap, ε∞ and a light band's mass can be far off, and the polarons' values with them.", "The remaining notes are on the crystal's structure and ground state.", "At its size, the gap in r²SCAN is typically 20 to 40% too narrow, by our tests, and can be under half the real one."]}, "run_times": {"this_property": ["r²SCAN DFPT Γ-point phonons, permittivity and Born charges with their ground state (4 atoms, 500 k-points, further k-points of its own for the field's response): 75 s on 4 vCPUs (Intel Xeon).", "r²SCAN single point with band energies, 2 runs (4 atoms, 500 k-points): 5 s (bands at 56 k-points) and 6 s (bands at 98 k-points) on 4 vCPUs (AMD EPYC).", "Together these used 5.7 vCPU-minutes."]}}